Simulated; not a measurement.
{"formula": "MoNiP", "space_group": "P-62m", "property": "surface energy and work function", "of": {"face": "(1 1 -2 1)", "terminations": ["NiP, with Mo at 0.39 Å beneath it as cut", "2 P, with 2 Mo at 0.20 Å beneath it as cut"]}, "method": {"name": "r²SCAN on a slab", "program": "dft", "known_error": "In our r²SCAN tests, work functions were 0.2 eV too low on average and up to 0.7 (37 faces of 16 crystals), and five elements' mean surface energies within 21% of measurement; compounds' are untested."}, "notes": ["The slab has no spin, so any moment that Ni would take up at the face is left out.", "The surface stress is rough: in our test on one face of a metal, it went from 0.8 to 1.9 N/m with the mesh and the thickness.", "The cut breaks 18.9 Mo–Ni (2.70 to 2.81 Å), 14.7 Mo–P (2.41 to 2.56 Å), 10.5 Ni–P (2.22 to 2.37 Å), 8.4 Mo–Mo (3.03 Å) and 4.2 Ni–Ni (2.52 Å) bonds per nm², for the two new faces together.", "The slab's two sides differ, so its energy and stress are their means, and any pair of numbers is in the order of the terminations.", "The slab is bare and stoichiometric. A learned potential (PET-OMat) chose its cut and starting positions, from which r²SCAN relaxed it, with its middle held. A reconstruction may have been missed, and no other thickness was tried."], "caution": "The crystal's structure or ground state is in some doubt; see the notes after the results.", "values": {"mean_surface_energy_J_per_m2": 1.86, "work_function_eV": [4.68, 4.55], "mean_tensile_surface_stress_averaged_over_directions_N_per_m": 2.7, "outer_atoms_move_out_from_slab_middle_A": [{"P": -0.1, "Ni": -0.16}, {"P": 0.07}]}, "structure": {"cell": {"a": 5.809, "c": 3.735}, "sites": [["Mo", "3f", 0.414, 0, 0], ["Ni", "3g", 0.7492, 0, 0.5], ["P", "1a", 0, 0, 0], ["P", "2d", "1/3", "2/3", 0.5]], "relaxed_in": "r²SCAN", "starting_structure": "a measured one from the Crystallography Open Database", "slab": {"atoms": 45, "thickness_A": 11.5, "surface_cell": {"a": 6.91, "b": 6.91, "gamma": 93.5}}}, "ground_state": {"method": "r²SCAN", "program": "dft", "energy_above_hull_meV_per_atom": 0, "magnetic_order": "none"}, "notes_on_the_results": {"notes": ["The remaining notes are on the crystal's structure and ground state.", "Learned potentials relaxed some other structures of this formula and put them higher, and DFT didn't calculate them, so one may still be lower."]}, "run_times": {"this_property": ["The learned potential PET-OMat, first guess at the structure, which DFT may not use (9 atoms): 10 s on 4 vCPUs (AMD EPYC).", "The learned potential PET-OMat, screening and relaxations of candidate slabs, 3 runs (at most 112 atoms): from 34 s (1 face) to 3.0 min (11 faces) on 16 vCPUs, summing to 4.3 min.", "r²SCAN relaxation in a fixed cell (45 atoms, 36 k-points, cell with vacuum, 5 steps): 6 s on one H100 GPU.", "r²SCAN relaxation in a fixed cell, 2 runs (27 atoms, cell with vacuum, 5 steps): 22 s (49 k-points) and 58 s (70 k-points) on 16 vCPUs (AMD EPYC).", "r²SCAN single point, 4 runs: from 25 s (9 atoms, 1,800 k-points) to 6.7 min (45 atoms, 64 k-points, cell with vacuum) on 4 vCPUs, summing to 10 min.", "r²SCAN single point, 2 runs (27 atoms, cell with vacuum): 22 s (100 k-points) and 62 s (150 k-points) on 16 vCPUs (AMD EPYC).", "Together these used 2.6 vCPU-hours and 6 s of an H100.", "These runs were for 3 cuts of its faces together."]}}